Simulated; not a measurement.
{"fragment": "HCHO", "formula": "CH2O", "face": "W(110)", "about": "Part of a network of reactions for the thermal atomic layer deposition of W on itself. The slab was cut from the crystal at rev-vdW-DF2's lattice (a = 3.172 Å), and is 6.7 Å thick, with its lowest 50% of atoms held. In rev-vdW-DF2's tests of this slab with Cl, CO and an adatom, a finer k-mesh than the energies' moved an energy of adsorption by up to 0.04 eV (2.1%), a wider cell (where the site was the same) by 0.010 eV (0.5%), and more held layers by 0.02 eV (0.8%), where the percentages are of those energies' mean size.", "method": "Plane-wave PAW DFT. rev-vdW-DF2 made the structures and vibrations, from starts that learned potentials proposed, and r²SCAN+rVV10, optB88-vdW and RPBE are single points on those structures. optB88-vdW is close kin to rev-vdW-DF2, so their agreement shows little, and RPBE has no dispersion, so it binds large fragments too weakly. A star marks what is adsorbed. Each fragment is alone in its cell on a clean face, where a film that grows is crowded and rough. Energies are electronic, with no zero-point energy unless they say so. The slab is W64, with its lowest 32 atoms held, in a cell of 1.14 nm² by 22.5 Å, with a dipole correction. Its k-mesh is 3×3 for structures and 3×3 for energies, which are extrapolated from a Gaussian smearing of 0.2 eV. Each energy had a search for lower electronic states. rev-vdW-DF2's also tested for a magnet, and the other methods have spin only where it found one. Free molecules and solids were relaxed in rev-vdW-DF2 too, in cells and meshes of their own, and each method has one cutoff for them and the slab. Atoms count as bonded within 1.22 times the sum of their covalent radii plus 0.1 Å, and hollows of different stacking aren't told apart. Wavenumbers are with the slab held still, so by the reduced mass the stretch of a bond to one of its atoms is too low, by up to about half where that atom is much the lighter.", "search": "The learned potential PET-MAD relaxed 40 starts, which were made by docking it at random sites. It then tried 16 changes to the lowest. Another learned potential relaxed 96 more starts. DFT relaxed 5 of the proposed structures.", "known_errors": ["Against 9 binding energies of H, O and small molecules on Ru, Rh and Ir, derived from measurements, the mean absolute error was 0.33 eV (29% of the mean size) in rev-vdW-DF2, 0.49 (43%) in r²SCAN+rVV10, 0.33 (29%) in optB88-vdW and 0.29 (25%) in RPBE. In rev-vdW-DF2, all of them were too strong. RPBE's error is mostly that of NH₃ and two alkanes, which it binds too weakly or not at all. In rev-vdW-DF2, 7 differences between them of over 0.2 eV (0.61 on average) were 25% off, and 100% had the right sign. So rev-vdW-DF2 missed our pass mark (0.2 eV and 25%, with differences under 50% off and 85% right in sign). Trends between faces are barely tested. No measured case had a halogen, a precursor or a large ligand, or was on Mo or a compound.", "A random 75 early fragments were searched again, about three times as hard and from another seed. In rev-vdW-DF2 that found a state over 0.1 eV lower (3% of a mean formation energy) in 6 of them, by at most 0.8 eV. The larger ones among them had had about 50 to 65 starts on PET-MAD, where later ones have 112."], "adsorption_energy_eV": {"reaction": "HCHO(g) → HCHO*", "rev-vdW-DF2": -2.47, "r²SCAN+rVV10": -2.85, "optB88-vdW": -2.38, "RPBE": -1.67, "range": "1.18 eV, 50% of their mean size (0.47 eV without RPBE)", "signs": "agree"}, "formation_energy_eV": {"reaction": "CH4(g) + H2O(g) → HCHO* + 2 H2(g)", "rev-vdW-DF2": -0.14, "r²SCAN+rVV10": -0.24, "optB88-vdW": -0.12, "RPBE": 0.7, "range": "0.94 eV, 313% of their mean size (0.12 eV without RPBE)", "signs": "differ, but only by RPBE's"}, "desorption": {"about": "Whole, by detailed balance with an ideal gas, assuming that every collision sticks with no barrier, on 15 sites a nm². It may react sooner. The adsorbate's atoms vibrate harmonically on a rigid slab, with imaginary modes and those under 50 cm⁻¹ raised to that, which understates the entropy of what is loosely bound.", "°C": [200, 300, 400], "rev-vdW-DF2_zero_point_change_on_adsorbing_eV": 0.04, "free_energy_of_adsorption_at_10_Pa_eV": {"rev-vdW-DF2": [-1.2, -0.94, -0.68], "r²SCAN+rVV10": [-1.57, -1.31, -1.05], "optB88-vdW": [-1.11, -0.85, -0.59], "RPBE": [-0.39, -0.13, 0.13]}, "log10_rate_constant_per_s": {"rev-vdW-DF2": [-8.6, -4.1, -1.0], "r²SCAN+rVV10": [-12.6, -7.4, -3.8], "optB88-vdW": [-7.6, -3.3, -0.3], "RPBE": [0.0, 3.0, 5.1], "range": [12.6, 10.4, 8.9], "range_without_RPBE": [5.0, 4.1, 3.5]}}, "in_rev-vdW-DF2": {"bonded": "C to 3 W; H to 1 W; O to 2 W", "bonds_to_the_slab_Å": {"C1–W(s)": [2.26, 2.43, 2.61], "H3–W(s)": [2.1], "O4–W(s)": [2.08, 2.23]}, "own_bonds_Å": {"C1–H2": 1.1, "C1–H3": 1.15, "C1–O4": 1.46}, "bader_charge_e": -1.03, "bader_charges_e": {"C1": -0.07, "H2": 0.08, "H3": 0.0, "O4": -1.04}, "work_function_eV": {"clean": 5.02, "with_it": 4.77}, "d_band_centre_of_the_bonded_atoms_when_clean_eV": 0.0, "largest_move_of_a_slab_atom_Å": 0.1, "wavenumbers_cm-1": "185 224 335 419 460 485 794 1066 1141 1346 2408 2956", "poses_and_their_eV_above_it_on_the_structures_mesh": [["C to 3 W; H to 1 W; O to 2 W", 0.0], ["C to 3 W; O to 1 W", 0.21], ["C to 2 W; H to 1 W; O to 2 W", 0.3], ["C to 3 W; O to 1 W", 0.55]], "structure_Å": "C1 0.00 0.00 1.72; H2 -0.71 0.12 2.55; H3 0.91 0.62 2.06; O4 0.46 -1.38 1.64; W(s) 1.14 0.90 -0.01; W(s) -0.78 -1.84 0.03; W(s) -1.60 0.79 0.06; W(s) 2.00 -1.79 0.08"}, "run_times": ["a search for a fragment's poses with the learned potential PET-MAD (68 atoms): 62 s on 16 vCPUs (Intel Xeon).", "relaxations with a learned potential, and not DFT (68 atoms): 10 s on one shared H100.", "rev-vdW-DF2 relaxation of a slab, 6 runs (64 to 68 atoms): 78 to 370 s each on 16 vCPUs (AMD EPYC, Intel Xeon).", "rev-vdW-DF2 single point on a slab, with a search for lower electronic states, 3 runs (64 to 68 atoms): 35 to 337 s each on 16 vCPUs (AMD EPYC).", "r²SCAN+rVV10 single point on a slab, with a search for lower electronic states, 2 runs (64 to 68 atoms): 137 to 196 s each on 16 vCPUs (AMD EPYC, Intel Xeon).", "optB88-vdW single point on a slab, with a search for lower electronic states, 2 runs (64 to 68 atoms): 75 to 144 s each on 16 vCPUs (AMD EPYC, Intel Xeon).", "RPBE single point on a slab, with a search for lower electronic states, 2 runs (64 to 68 atoms): 36 to 40 s each on 16 vCPUs (AMD EPYC).", "rev-vdW-DF2 force constants of an adsorbate by finite differences in the DFT code (68 atoms): 939 s on 16 vCPUs (Intel Xeon)."]}